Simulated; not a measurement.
{"formula": "Ni2Pd3Pt3", "space_group": "Pmmm", "property": "band gap", "method": {"name": "HSE06, without phonons or spin–orbit coupling", "program": "dft", "known_error": "In our tests HSE06 closed several narrow gaps, of up to 0.3 eV, and an optical one of 0.75 eV. A zero can also be false where the real crystal has a lower symmetry."}, "notes": ["The remaining notes are on the crystal's structure and ground state.", "r²SCAN can give a metal moments that are too large, or that the real one lacks, and can choose the wrong order."], "caution": "The crystal's structure or ground state is in some doubt; see the notes after the results.", "structure": {"cell": {"a": 3.851, "b": 3.848, "c": 7.666}, "sites": [["Ni", "2q", 0, 0, 0.2509], ["Pd", "1e", 0, 0.5, 0], ["Pd", "2t", 0.5, 0.5, 0.2492], ["Pt", "1b", 0.5, 0, 0], ["Pt", "1d", 0.5, 0, 0.5], ["Pt", "1g", 0, 0.5, 0.5]], "relaxed_in": "r²SCAN", "starting_structure": "a calculated one from the Alexandria database"}, "values": {"band_gap_eV": 0.0}, "ground_state": {"method": "r²SCAN", "program": "dft", "energy_above_hull_meV_per_atom": 53, "band_gap_eV": 0.0, "band_gap_with_spin_orbit_eV": 0.0, "magnetic_order": "ferromagnetic", "kind_of_order_is_decided_in_this_method": false}, "notes_on_the_results": {"notes": ["Neither spin has a gap at the Fermi level in HSE06.", "The remaining notes are on the crystal's structure and ground state.", "The magnetic order is undecided, since the lowest states are too close to rank with confidence.", "A distortion to a lower symmetry shifts atoms by up to 0.04 Å, which is averaged out in the structure that is given."]}, "run_times": {"this_property": ["HSE06 single point with band energies (8 atoms, 128 k-points, bands at 7 k-points, spin-polarised): 62 s on 16 vCPUs (AMD EPYC).", "HSE06 single point (8 atoms, 128 k-points, spin-polarised): 45 s on 16 vCPUs (AMD EPYC).", "Together these used 29 vCPU-minutes."]}}